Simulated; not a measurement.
{"formula": "TiPtAuAl", "space_group": "F-43m", "property": "optical response and colour of a metal", "method": {"name": "r²SCAN", "program": "dft", "known_error": "In our tests on 21 metals, its reflectance near 633 nm missed the measured one by 4 percentage points in the median, but by 19 to 28 in copper, TiN and AuAl₂, and in an earlier test by 38 in VN."}, "notes": ["The spectrum is that of independent particles, without local fields or spin–orbit coupling. The free electrons' damping isn't calculated, but taken as 0.1 eV. The transitions between bands are smeared by 0.1 eV, and their lifetimes, which would smooth peaks and dips, are left out.", "A reflectance is a flat surface's at normal incidence, and the colour is that of its mirror reflection in daylight. They and ε are means over polarisations. The film is free-standing and has that mean ε, and the sunlight is AM1.5G. The sphere is far smaller than the wavelength, and a value for a range is a mean over photon energy. The dip is the lowest clear local minimum from 390 to 750 nm, and its place is only rough.", "r²SCAN puts the filled d bands of Au too high, so any transitions from them begin too low, in a true metal by some tenths of an eV.", "The lowest plasmon is taken as the first energy at which ε₁ rises through zero with an ε₂ under 2, or under 5 if that zero is sharp. The strongest peak of energy loss can lie far higher. Over 8 eV ε₁ often grazes zero, so the plasmon can be many eV wide, and another zero could have counted. Its energy hasn't been tested against measurement."], "structure": {"cell": {"a": 6.324}, "sites": [["Ti", "4a", 0, 0, 0], ["Pt", "4c", 0.25, 0.25, 0.25], ["Au", "4d", 0.75, 0.75, 0.75], ["Al", "4b", 0.5, 0.5, 0.5]], "relaxed_in": "r²SCAN", "starting_structure": "a calculated one from the Alexandria database"}, "values": {"unscreened_plasma_energy_of_free_electrons_eV": 4.54, "lowest_plasmon_eV": 13.02, "interband_onset_eV": null, "reflectance_percent": {"450 nm": 40, "550 nm": 42, "633 nm": 43, "650 nm": 44}, "permittivity_at_633_nm": {"ε1": 2.6, "ε2": 13}, "dip_in_reflectance": {"wavelength_nm": 460, "reflectance_percent": 39}, "interband_ε2": {"0.5 eV": 31, "0.75 eV": 46, "1 eV": 39, "1.25 eV": 20, "1.5 eV": 17, "2 eV": 12, "3 eV": 17, "5 eV": 14}, "colour_CIELAB": {"L*": 71, "a*": -1, "b*": 0, "C*": 1}, "sunlight_absorbed_by_an_opaque_piece_percent": 47, "daylight_through_a_10_nm_film_percent": 32, "absorption_of_a_small_sphere_in_water_um2_per_um3": {"400 to 700 nm": 14, "700 to 1350 nm": 7.0}, "mean_interband_ε2_from_800_to_2500_nm": 32}, "ground_state": {"method": "r²SCAN", "program": "dft", "energy_above_hull_meV_per_atom": 105, "magnetic_order": "none"}, "notes_on_the_results": {"notes": ["The mean ε₁ first rises through zero at 1.73 eV, but with an ε₂ of 15 that is too damped to count as a plasmon. The lowest zero that is sharp, or has little loss, is the plasmon at 13.02 eV.", "Up to 8 eV, the mean ε₂ of the transitions between bands has local peaks of 46 at 0.8 eV, 17 at 3.0 eV, 18 at 4.6 eV and 7.7 at 6.8 eV. It is already over 1 at 0.3 eV, the lowest energy that is looked at, so no onset is given. A clear window, in which it stays under 1 just above the plasmon, is looked for only where the plasmon lies under 5 eV.", "Between 0.5 and 5 eV, a small sphere of it in water absorbs with its most prominent peak at 3.48 eV, where its cross-section for each volume is 27 μm² per μm³ and ε is 2.5 + 10i. By 5 eV that cross-section has risen further, to 37. The sphere's plasmon needs ε₁ near −3.5 and a small ε₂."]}, "run_times": {"this_property": ["r²SCAN single point with independent-particle optics (4 atoms, 1,024 k-points, 57 bands, k·p interpolation between the k-points): 22 s on 4 vCPUs (AMD EPYC)."]}}